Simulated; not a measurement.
{"formula": "La3Pt2AgIn3", "space_group": "P-62m", "property": "Bader charges", "method": {"name": "r²SCAN, with Bader's analysis of the density", "program": "our DFT code", "known_error": "In our tests on over 100 crystals, our DFT code's and VASP's mean charges of an element differed by 0.01 e in the median, and by about 0.3 e at most, in perchlorates, where our DFT code's match a calculation with all the electrons."}, "notes": ["A Bader charge is not an oxidation state: in a salt it's usually smaller, and in an alloy it also counts how the atoms share the space.", "Our own script averages the atoms' charges, and gives any maximum of the density on a bond between two like atoms of a non-metal or metalloid to those atoms.", "Electrons between the atoms, as in an electride, count as an atom's unless the density has a maximum there.", "The values leave out spin–orbit coupling."], "structure": {"cell": {"a": 7.873, "c": 4.118}, "sites": [["La", "3f", 0.4199, 0, 0], ["Pt", "2d", "1/3", "2/3", 0.5], ["Ag", "1a", 0, 0, 0], ["In", "3g", 0.7468, 0, 0.5]], "relaxed_in": "r²SCAN", "starting_structure": "a calculated one from the Open Quantum Materials Database"}, "values": {"mean_charges_e": {"La": 1.5, "Pt": -1.62, "Ag": -0.81, "In": -0.14}, "mean_basin_volumes_Å3": {"La": 22.2, "Pt": 28.8, "Ag": 23.1, "In": 24.6}}, "ground_state": {"method": "r²SCAN", "program": "our DFT code", "energy_above_hull_meV_per_atom": 0, "magnetic_order": "none"}, "run_times": {"this_property": ["Our DFT code, r²SCAN single point with Bader charges (9 atoms, 588 k-points): 41 s on 4 vCPUs (AMD EPYC)."]}}